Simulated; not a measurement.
{"formula": "Rb2SnH4", "space_group": "P2_1/m", "property": "orbital make-up of the electronic states", "method": {"name": "r²SCAN, with Löwdin's projections of the states", "program": "our DFT code", "known_error": "In our tests on 61 crystals, our DFT code and VASP agreed within 0.05 eV on a centre and 1 point on a share nine times in ten, but another choice of orbitals often changes a share by 10 to 60% of itself, and typically moves a centre by 0.1 eV, or by 0.3 for an early metal's d and 0.7 for a metal's p."}, "notes": ["Our DFT code projects the states on free atoms' orbitals, made orthogonal by Löwdin's method, and our own script averages over energy, so counts and shares are approximate.", "A shell's centre is the mean energy of the middle 80% of its filled states, over all its element's atoms, and its marks are the means around their 10% and 90% points. Its count includes its share of the bonds, so a formally empty shell has one too.", "Energies are from the valence-band top, and states are counted down to −12 eV, or −17 for Rb 4p, Sn 5s and Sn 5p. A shell may have gaps between its marks, so its centre is a mean and needn't be a level. Weight in a distant band can pull a mark far out, and the centre too.", "The shares of the highest filled and the lowest empty state are means over any states that are degenerate with them. Those within 0.3 eV can differ, since a flatter band nearby can outweigh that state.", "The rest of the states lies in shells that aren't named, such as most elements' outer s, or in no orbital, as between the atoms. Most metals' empty p shells aren't projected on, so their neighbours' counts and shares take in part of that weight.", "These states are calculated without spin–orbit coupling, which would split Rb 4p and Sn 5p.", "The remaining notes are on the crystal's structure and ground state.", "The gap in r²SCAN is typically 20 to 30% too narrow, by our tests."], "structure": {"cell": {"a": 5.026, "b": 5.993, "c": 10.777, "beta": 101.67}, "sites": [["Rb", "2e", 0.081, 0.25, 0.1653], ["Rb", "2e", 0.7677, 0.25, 0.5501], ["Sn", "2e", 0.4283, 0.25, 0.8753], ["H", "2e", 0.2132, 0.25, 0.424], ["H", "2e", 0.7833, 0.25, 0.8661], ["H", "4f", 0.3588, 0.0352, 0.7561]], "relaxed_in": "r²SCAN", "starting_structure": "a calculated one from the Alexandria database"}, "values": {"filled_shells": {"Rb 4p": {"electrons_per_atom": 6.0, "centre_eV": -10.9, "lower_mark_eV": -11.2, "upper_mark_eV": -10.5}, "Sn 5s": {"electrons_per_atom": 1.5, "centre_eV": -6.26, "lower_mark_eV": -8.0, "upper_mark_eV": -0.8}, "Sn 5p": {"electrons_per_atom": 2.7, "centre_eV": -2.38, "lower_mark_eV": -3.9, "upper_mark_eV": -0.6}, "H 1s": {"electrons_per_atom": 1.3, "centre_eV": -2.55, "lower_mark_eV": -7.3, "upper_mark_eV": -0.2}}, "shares_within_0.3_eV_of_the_valence_band_top_percent": {"H 1s": 74, "Sn 5p": 10, "Sn 5s": 4, "the rest": 12}, "shares_within_0.3_eV_of_the_conduction_band_bottom_percent": {"Sn 5p": 54, "H 1s": 26, "the rest": 19}, "shares_of_the_highest_filled_state_percent": {"Sn 5p": 47, "H 1s": 26, "Sn 5s": 20, "the rest": 6}, "shares_of_the_lowest_empty_state_percent": {"Sn 5p": 62, "H 1s": 17, "the rest": 20}}, "ground_state": {"method": "r²SCAN", "program": "our DFT code", "energy_above_hull_meV_per_atom": 30, "magnetic_order": "none"}, "notes_on_the_results": {"notes": ["The highest energy at which Rb 4p holds most of the states is −10.39 eV, and the next band begins 2.15 eV above that."]}, "run_times": {"this_property": ["Our DFT code, r²SCAN single point with density of states (14 atoms, 75 k-points, 660-point k-mesh for the density of states): 35 s on 16 vCPUs (Intel Xeon)."]}}